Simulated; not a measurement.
{"formula": "Dy2O3", "space_group": "Ia-3", "property": "the band gap in LAK, TASK, mTASK or HLE17, semilocal stand-ins for a hybrid", "method": {"name": "a meta-GGA made for gaps, starting from the crystal as relaxed in r²SCAN", "program": "VASP 6.6.1", "settings": {"functional": "mTASK"}, "run_in": "mTASK", "in_general": "Each meta-GGA is self-consistent on the ground state's structure and magnetic order, without spin–orbit coupling. Against measured gaps, our mean signed errors for s–p semiconductors and for insulators over 4.5 eV were: TASK +0.1 and −0.5 eV, mTASK +0.4 and +0.5, LAK −0.2 and −2.4, HLE17 −0.3 and −1.7, and r²SCAN −0.6 and −2.5. All were low for oxides with empty d shells, and TASK averaged −0.7 in oxides and fluorides. VASP gives the levels, and our own scripts find the band edges. Any check in GPAW calls Libxc through a wrapper of our own for LAK and HLE17, and makes some of its PAW files afresh.", "caveats": ["Our PAW files hold the 4f electrons of Dy in the core, as those of a trivalent ion, so its 4f moments and levels are left out unless a method treats that shell by name."]}, "structure": {"cell": {"a": 10.598}, "sites": [["Dy", "8a", 0, 0, 0], ["Dy", "24d", 0.2825, 0, 0.25], ["O", "48e", 0.0986, 0.141, 0.6295]], "relaxed_in": "r²SCAN", "starting_structure": "a calculated one from the Materials Project"}, "values": {"band_gap_in_mTASK_in_eV": 6.72, "excess_of_the_least_direct_gap_over_the_band_gap_in_mTASK_in_eV": 0.03}, "notes_on_the_results": {"notes": ["Band gap in mTASK, by VASP, on the structure that r²SCAN gave: 6.72 eV, indirect, from a point near k = (0.53, 0, 0) to Γ. The least direct gap is 6.75 eV, at Γ. Here k is in the reciprocal axes of the conventional cell.", "Band gap in r²SCAN itself, by our DFT code in the ground state: 4.50 eV, indirect, from a point near k = (0.5, 0, 0) to Γ."]}, "run_times": {"this_calculation": ["VASP, mTASK ground state and band-edge search (40 atoms, 3×3×3 k-mesh): 17 min on 16 vCPUs (AMD EPYC)."]}}